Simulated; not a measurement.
{"formula": "Au6ZnSn", "space_group": "C2/m", "property": "orbital make-up of the electronic states", "method": {"name": "r²SCAN, with Löwdin's projections of the states", "program": "our DFT code", "known_error": "In our tests on 61 crystals, our DFT code and VASP agreed within 0.05 eV on a centre and 1 point on a share nine times in ten, but another choice of orbitals often changes a share by 10 to 60% of itself, and typically moves a centre by 0.1 eV, or by 0.3 for an early metal's d and 0.7 for a metal's p."}, "notes": ["Our DFT code projects the states on free atoms' orbitals, made orthogonal by Löwdin's method, and our own script averages over energy, so counts and shares are approximate.", "A shell's centre is the mean energy of the middle 80% of its filled states, over all its element's atoms, and its marks are the means around their 10% and 90% points. Its count includes its share of the bonds, so a formally empty shell has one too.", "In our tests against measurement (in arXiv:1505.05245 and arXiv:2007.11150), r²SCAN put the d states of Zn and Cd 1.6 to 3.2 eV too high.", "Energies are from the Fermi level, and states are counted down to −12 eV, or −17 for Zn 3d, Sn 5s and Sn 5p. A shell may have gaps between its marks, so its centre is a mean and needn't be a level. Weight in a distant band can pull a mark far out, and the centre too.", "Densities of states are of both spins, and are converged to about 5%, except beside narrow peaks and in dips. Those at the Fermi level are averaged over about 0.1 eV, so beside a steep edge they take in its tail.", "These states are calculated without spin–orbit coupling, which would split Au 5d and Sn 5p."], "caution": "Some of these results are doubtful; see the notes after them.", "structure": {"cell": {"a": 7.378, "b": 7.099, "c": 6.59, "beta": 121.7}, "sites": [["Au", "4i", 0.2782, 0, 0.4737], ["Au", "8j", 0.1053, 0.2183, 0.7517], ["Zn", "2a", 0, 0, 0], ["Sn", "2b", 0, 0.5, 0]], "relaxed_in": "r²SCAN", "starting_structure": "a calculated one from the Alexandria database"}, "values": {"filled_shells": {"Au 5d": {"electrons_per_atom": 9.7, "centre_eV": -4.48, "lower_mark_eV": -6.3, "upper_mark_eV": -2.7}, "Zn 3d": {"electrons_per_atom": 10.0, "centre_eV": -7.57, "lower_mark_eV": -7.9, "upper_mark_eV": -6.5}, "Sn 5s": {"electrons_per_atom": 1.7, "centre_eV": -7.15, "lower_mark_eV": -9.9, "upper_mark_eV": -1.0}, "Sn 5p": {"electrons_per_atom": 2.8, "centre_eV": -4.18, "lower_mark_eV": -7.4, "upper_mark_eV": -0.6}}, "states_at_the_fermi_level_per_eV_per_atom": 0.36, "mean_states_per_eV_per_atom_in_ranges_from_the_fermi_level": {"−1.5 to 0 eV": 0.33, "−0.3 to 0 eV": 0.36, "0 to 0.3 eV": 0.33, "0 to 1.5 eV": 0.27}, "shares_at_the_fermi_level_percent": {"Au 5d": 20, "Sn 5p": 18, "Sn 5s": 6, "the rest": 56}, "states_at_the_fermi_level_per_eV_per_atom_of_its_element": {"Au 5d": 0.099, "Zn 3d": 0.009, "Sn 5s": 0.16, "Sn 5p": 0.51}}, "ground_state": {"method": "r²SCAN", "program": "our DFT code", "energy_above_hull_meV_per_atom": 62, "magnetic_order": "none"}, "notes_on_the_results": {"notes": ["Within 1.5 eV of the Fermi level the density of states, per eV and atom and averaged over about 0.1 eV, is highest (0.38) at −0.05 eV. Within 1.5 eV of the Fermi level it is lowest (0.22) at +1.30 eV.", "The rest of the states lies in shells that aren't named, such as most elements' outer s, or in no orbital, as between the atoms. At the Fermi level it is so large that the named shells are a poor description. Most metals' empty p shells aren't projected on, so their neighbours' counts and shares take in part of that weight."]}, "run_times": {"this_property": ["Our DFT code, r²SCAN single point with density of states (8 atoms, 448 k-points, 2,352-point k-mesh for the density of states): 38 s on 16 vCPUs (AMD EPYC)."]}}